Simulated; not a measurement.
{"formula": "RhZn7", "space_group": "Fm-3m", "property": "optical response and colour of a metal", "method": {"name": "r²SCAN", "program": "dft", "known_error": "In our tests on 21 metals, its reflectance near 633 nm missed the measured one by 4 percentage points in the median, but by 19 to 28 in copper, TiN and AuAl₂, and in an earlier test by 38 in VN."}, "notes": ["The spectrum is that of independent particles, without local fields or spin–orbit coupling. The free electrons' damping isn't calculated, but taken as 0.1 eV. The transitions between bands are smeared by 0.1 eV, and their lifetimes, which would smooth peaks and dips, are left out.", "A reflectance is a flat surface's at normal incidence, and the colour is that of its mirror reflection in daylight. They and ε are means over polarisations. The film is free-standing and has that mean ε, and the sunlight is AM1.5G. The sphere is far smaller than the wavelength, and a value for a range is a mean over photon energy. The dip is the lowest clear local minimum from 390 to 750 nm, and its place is only rough.", "The lowest plasmon is taken as the first energy at which ε₁ rises through zero with an ε₂ under 2, or under 5 if that zero is sharp. The strongest peak of energy loss can lie far higher. Over 8 eV ε₁ often grazes zero, so the plasmon can be many eV wide, and another zero could have counted. Its energy hasn't been tested against measurement."], "structure": {"cell": {"a": 7.597}, "sites": [["Rh", "4a", 0, 0, 0], ["Zn", "4b", 0.5, 0.5, 0.5], ["Zn", "24d", 0, 0.25, 0.25]], "relaxed_in": "r²SCAN", "starting_structure": "a calculated one from the Alexandria database"}, "values": {"unscreened_plasma_energy_of_free_electrons_eV": 6.62, "lowest_plasmon_eV": 13.44, "interband_onset_eV": null, "reflectance_percent": {"450 nm": 56, "550 nm": 60, "633 nm": 60, "650 nm": 61}, "permittivity_at_633_nm": {"ε1": -4.4, "ε2": 24}, "dip_in_reflectance": {"wavelength_nm": 450, "reflectance_percent": 56}, "interband_ε2": {"0.5 eV": 63, "0.75 eV": 37, "1 eV": 19, "1.25 eV": 18, "1.5 eV": 22, "2 eV": 23, "3 eV": 19, "5 eV": 6.8}, "plasmonic_quality_−ε1/ε2_at_633_nm": 0.19, "colour_CIELAB": {"L*": 82, "a*": -1, "b*": 3, "C*": 3}, "sunlight_absorbed_by_an_opaque_piece_percent": 33, "daylight_through_a_10_nm_film_percent": 19, "absorption_of_a_small_sphere_in_water_um2_per_um3": {"400 to 700 nm": 13, "700 to 1350 nm": 5.0}, "mean_interband_ε2_from_800_to_2500_nm": 29}, "ground_state": {"method": "r²SCAN", "program": "dft", "energy_above_hull_meV_per_atom": 45, "magnetic_order": "none"}, "notes_on_the_results": {"notes": ["With the transitions between bands, the lowest plasmon lies at 13.44 eV, where the mean ε₁ rises through zero and ε₂, with the free electrons' part, is 1.0.", "Up to 8 eV, the mean ε₂ of the transitions between bands has a local peak of 25 at 1.8 eV. It is already over 1 at 0.3 eV, the lowest energy that is looked at, so no onset is given. A clear window, in which it stays under 1 just above the plasmon, is looked for only where the plasmon lies under 5 eV.", "The absorption of a small sphere of it in water has no strong, clear peak between 0.5 and 5 eV, but rises to 61 μm² per μm³ by 5 eV. The sphere's plasmon needs ε₁ near −3.5 and a small ε₂."]}, "run_times": {"this_property": ["r²SCAN single point with independent-particle optics (8 atoms, 8×8×8 k-mesh, 92 bands, k·p interpolation between the k-points): 33 s on 4 vCPUs (AMD EPYC)."]}}